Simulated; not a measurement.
{"series": "Exchange of hydroxide, oxide or water for C₆H₈O₇, to give V(V) with 1 × citrate, at a net charge of q", "what_changes": "the net charge q, by protons", "about": "These values are gathered from the members' own records, and the series may have further members that aren't given here. A pair of members is compared in the methods that have both. The methods disagree on it if two put it in opposite orders, each by more than any stated margin, and it's otherwise too close to tell if one is within that margin. Signs are counted likewise. A percentage is null where the mean size is within the margin. Agreement between methods doesn't show that they're right.", "quantities": [{"quantity": "log₁₀ K of exchange, with 12 outer waters", "methods_and_checks": ["Single points in def2-TZVPD and SMD water, with any CCSD(T) in a local approximation (DLPNO) and near its basis limit, on B3LYP-D4's structures and vibrations of the lowest forms that a learned potential proposed, at 25 °C. Any CCSD(T) has ωB97M-V's outer waters. All methods share their arrangements, which scatter by about 6 kJ/mol a solute, so small differences between members may be chance. We found too few measured constants of this sort to check it. As a rough guide, this is the check of our binding constants. Against 553 binding constants that were measured, or follow from measured constants, ωB97M-V's values with 12 outer waters were 2.5 powers of ten off on average (50% of their mean size), with a mean error of +1.8."], "members": [{"member": "q = +1", "note": "[VO₂(H₂O)₄]⁺ + C₆H₈O₇ ⇌ [VO(C₆H₇O₇)(OH)(H₂O)]⁺ + 3 H₂O.", "ωB97M-V": 1.4, "PBE0-D3(BJ)": 4.1, "r²SCAN-D4": 3.3}, {"member": "q = 0", "note": "[VO(OH)₃] + C₆H₈O₇ ⇌ [VO(C₆H₆O₇)(OH)(H₂O)] + H₂O.", "ωB97M-V": 4.4, "PBE0-D3(BJ)": 2.4, "r²SCAN-D4": 4.0}, {"member": "q = −1", "note": "[VO₂(OH)₂]⁻ + C₆H₈O₇ ⇌ [VO(C₆H₅O₇)(OH)(H₂O)]⁻ + H₂O.", "ωB97M-V": 1.4, "PBE0-D3(BJ)": 0.4, "r²SCAN-D4": 1.0}], "agreement": {"margin": 0.5, "all methods": {"on_each_member's_sign": {"agree": 2, "disagree": 0, "too_close_to_tell": 1}, "on_each_pair's_order": {"agree": 1, "disagree": 1, "too_close_to_tell": 1}}, "PBE0-D3(BJ) against ωB97M-V": {"on_each_member's_sign": {"agree": 2, "disagree": 0, "too_close_to_tell": 1}, "on_each_pair's_order": {"agree": 1, "disagree": 1, "too_close_to_tell": 1}, "mean_difference": -0.1, "mean_absolute_difference_as_percent_of_the_mean_size": 79.2, "mean_absolute_difference_in_changes_between_members_as_percent_of_their_mean_size": 156.7}, "r²SCAN-D4 against ωB97M-V": {"on_each_member's_sign": {"agree": 3, "disagree": 0}, "on_each_pair's_order": {"agree": 2, "disagree": 0, "too_close_to_tell": 1}, "mean_difference": 0.367, "mean_absolute_difference_as_percent_of_the_mean_size": 37.5, "mean_absolute_difference_in_changes_between_members_as_percent_of_their_mean_size": 76.7}}}, {"quantity": "log₁₀ K of exchange, with no outer waters", "methods_and_checks": ["Single points in def2-TZVPD and SMD water, with any CCSD(T) in a local approximation (DLPNO) and near its basis limit, on B3LYP-D4's structures and vibrations of the lowest forms that a learned potential proposed, at 25 °C. Each species' form was chosen by ωB97M-V, allowing for outer waters, and so needn't be its lowest without them, or in another method. We found too few measured constants of this sort to check it. As a rough guide, this is the check of our binding constants. Against 553 binding constants that were measured, or follow from measured constants, ωB97M-V's values with no outer waters were 9.3 powers of ten off on average (185% of their mean size), with a mean error of +9.3."], "members": [{"member": "q = +1", "note": "[VO₂(H₂O)₄]⁺ + C₆H₈O₇ ⇌ [VO(C₆H₇O₇)(OH)(H₂O)]⁺ + 3 H₂O.", "ωB97M-V": 3.5, "PBE0-D3(BJ)": 5.0, "r²SCAN-D4": 5.5, "LC-ωPBE-D3(BJ)": 4.6}, {"member": "q = 0", "note": "[VO(OH)₃] + C₆H₈O₇ ⇌ [VO(C₆H₆O₇)(OH)(H₂O)] + H₂O.", "ωB97M-V": 0.1, "PBE0-D3(BJ)": 0.0, "r²SCAN-D4": 2.3, "LC-ωPBE-D3(BJ)": 0.4}, {"member": "q = −1", "note": "[VO₂(OH)₂]⁻ + C₆H₈O₇ ⇌ [VO(C₆H₅O₇)(OH)(H₂O)]⁻ + H₂O.", "ωB97M-V": 2.7, "PBE0-D3(BJ)": 3.7, "r²SCAN-D4": 5.9, "LC-ωPBE-D3(BJ)": 3.7}], "agreement": {"margin": 0.5, "all methods": {"on_each_member's_sign": {"agree": 2, "disagree": 0, "too_close_to_tell": 1}, "on_each_pair's_order": {"agree": 2, "disagree": 0, "too_close_to_tell": 1}}, "PBE0-D3(BJ) against ωB97M-V": {"on_each_member's_sign": {"agree": 2, "disagree": 0, "too_close_to_tell": 1}, "on_each_pair's_order": {"agree": 3, "disagree": 0}, "mean_difference": 0.8, "mean_absolute_difference_as_percent_of_the_mean_size": 41.3, "mean_absolute_difference_in_changes_between_members_as_percent_of_their_mean_size": 47.1}, "r²SCAN-D4 against ωB97M-V": {"on_each_member's_sign": {"agree": 2, "disagree": 0, "too_close_to_tell": 1}, "on_each_pair's_order": {"agree": 2, "disagree": 0, "too_close_to_tell": 1}, "mean_difference": 2.47, "mean_absolute_difference_as_percent_of_the_mean_size": 117.5, "mean_absolute_difference_in_changes_between_members_as_percent_of_their_mean_size": 35.3}, "LC-ωPBE-D3(BJ) against ωB97M-V": {"on_each_member's_sign": {"agree": 2, "disagree": 0, "too_close_to_tell": 1}, "on_each_pair's_order": {"agree": 3, "disagree": 0}, "mean_difference": 0.8, "mean_absolute_difference_as_percent_of_the_mean_size": 38.1, "mean_absolute_difference_in_changes_between_members_as_percent_of_their_mean_size": 23.5}}}, {"quantity": "the product's shortest bond from the centre to that ligand, in Å", "methods_and_checks": ["B3LYP-D4 in C-PCM water, with no outer waters. Each species' form was chosen by ωB97M-V, allowing for outer waters, and so needn't be its lowest without them, or in another method."], "members": [{"member": "q = +1", "note": "In [VO(C₆H₇O₇)(OH)(H₂O)]⁺.", "B3LYP-D4": 1.802}, {"member": "q = 0", "note": "In [VO(C₆H₆O₇)(OH)(H₂O)].", "B3LYP-D4": 1.809}, {"member": "q = −1", "note": "In [VO(C₆H₅O₇)(OH)(H₂O)]⁻.", "B3LYP-D4": 1.799}]}]}